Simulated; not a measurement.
{"formula": "NbSi2", "space_group": "P6_222", "property": "relaxed structure and ground state", "method": {"name": "optB88-vdW", "program": "VASP 6.6.1", "in_general": "The crystal is relaxed with density functional theory in VASP, a plane-wave PAW code, using optB88-vdW, a nonlocal van der Waals functional, with spin. DFT starts from a learned potential's guess (PET-MAD or PET-OMat) where that lies near the starting structure, and from the starting structure too where the guess goes far. A few collinear magnetic orders are tried wherever a moment survives, and the relaxation keeps the starting symmetry unless such an order lowers it. All this is at 0 K, for perfectly ordered crystals, without zero-point energy, spin–orbit coupling or a Hubbard U. VASP gives the energies, forces and stresses, and our own optimiser moves the atoms and the cell, with the stress corrected for the finite cutoff."}, "values": {"volume_Å3_per_atom": 14.94, "density_g_per_cm3": 5.52, "formation_energy_eV_per_atom": -0.421, "band_gap_eV": 0.0, "magnetic_order": "none"}, "structure": {"cell": {"a": 4.84, "c": 6.627}, "sites": [["Nb", "3c", 0.5, 0, 0], ["Si", "6i", 0.1593, 0.3186, 0]], "relaxed_in": "optB88-vdW", "starting_structure": "a measured one from the Crystallography Open Database", "before_relaxation": {"space_group": "P6_222", "cell": {"a": 4.797, "c": 6.592}, "sites": [["Nb", "3c", 0.5, 0, 0], ["Si", "6i", 0.1593, 0.3186, 0]]}}, "measured": ["Measured at an unlisted temperature: a = 4.797 Å and c = 6.592 Å (Materials Research Society Symposia Proceedings 646 N4.3.1, 2001; COD 1532204). The relaxed volume is 2.3% larger. In the measured cell, the relaxed fractional coordinates put every atom within 0.01 Å of its measured place."], "notes_on_the_results": {"notes": ["Relaxed NbSi₂: space group P6_222, 9 atoms in the primitive cell, 14.94 Å³ per atom, 5.52 g/cm³", "Neighbours: Nb has 10 Si (4 at 2.63, 4 at 2.76 and 2 at 2.86 Å) and 4 Nb at 3.28 Å. Si has 5 Si (2 at 2.58, 1 at 2.67 and 2 at 2.86 Å) and 5 Nb (2 at 2.63, 2 at 2.76 and 1 at 2.86 Å).", "Formation energy: −0.421 eV per atom, from bcc Nb (space group Im-3m) and Si (space group Fd-3m).", "Magnetism: no moments. No lower state came from starting with parallel spins.", "Band gap (optB88-vdW): none, so it is a metal. The density of states at the Fermi level, averaged over about 0.1 eV, is 0.39 per eV per atom."]}, "run_times": {"this_calculation": ["VASP, optB88-vdW single point, 4 runs (9 atoms): from 22 s (245 k-points, light settings) to 51 s (245 k-points, spin-polarised, light settings) on 16 vCPUs, summing to 2.5 min.", "The learned potential PET-OMat, finite-difference Hessian to precondition DFT's relaxation, 2 runs (9 atoms): 9 to 11 s each on 4 vCPUs (AMD EPYC).", "VASP, optB88-vdW relaxation, 2 runs (9 atoms): 79 s (180 k-points, 4 steps) and 2.0 min (384 k-points, 3 steps) on 16 vCPUs.", "VASP, optB88-vdW single point with band energies (9 atoms, 384 k-points, bands at 100 k-points): 2.9 min on 16 vCPUs (AMD EPYC).", "Together these used 2.3 vCPU-hours."]}}